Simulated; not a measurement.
{"formula": "Sr6YRh(BO3)6", "space_group": "R-3", "property": "large polarons", "method": {"name": "r²SCAN, by Fröhlich's model and Feynman's solution of it, from the band masses, the Born charges and the vibrations at Γ", "program": "dft", "known_error": "In our tests on six simple semiconductors and halides, the electrons' coupling lay within 20% of the value that follows from measurements in five (listed by Devreese, arXiv:cond-mat/0004497) and was half of it in CuCl (whose measured phonon we took from memory), and holes, edges of d or f bands and compounds of Pb, Bi or Po weren't tested."}, "notes": ["Masses are in electron masses, at the polar phonons' energy from each band edge, and α is the Fröhlich coupling. The model leaves out short-range forces, which can trap a carrier whatever its α.", "Here k is in the reciprocal vectors of the cell that is given.", "The remaining notes are on the crystal's structure and ground state.", "In our tests on compounds of Rh, Ir, Pd, Pt or Au with oxygen or a halogen, the gap in r²SCAN was typically 30 to 50% narrower than HSE06's, which may itself be too wide."], "values": {"electron_frohlich_coupling": 8.7, "electron_polaron_binding_meV": null, "electron_polaron_mass_m_e": null, "hole_frohlich_coupling": 13.6, "hole_polaron_binding_meV": null, "hole_polaron_mass_m_e": null, "mean_longitudinal_polar_phonon_meV": 53}, "structure": {"cell": {"a": 12.231, "c": 9.116}, "sites": [["Sr", "18f", 0.0427, 0.4708, 0.3034], ["Y", "3a", 0, 0, 0], ["Rh", "3b", 0, 0, 0.5], ["B", "18f", 0.0562, 0.1928, 0.2408], ["O", "18f", 0.0071, 0.2631, 0.1873], ["O", "18f", 0.0322, 0.8726, 0.1534], ["O", "18f", 0.0419, 0.1631, 0.3895]], "relaxed_in": "r²SCAN", "starting_structure": "a calculated one from the Materials Cloud three-dimensional crystals database, as copied in the data set Massive Atomic Diversity"}, "ground_state": {"method": "r²SCAN", "program": "dft", "energy_above_hull_meV_per_atom": 0, "magnetic_order": "none"}, "notes_on_the_results": {"notes": ["ε∞ is 3.32 and ε₀ is 10.2, and 1/ε∞ − 1/ε₀, as a mean over directions, is 0.204. The longitudinal polar modes that screen most lie between 27 and 167 meV. One mean stands for them only roughly.", "Electrons, at Γ: the conductivity mass is 8.3, and α uses ⟨√m⟩² = 6.4, over 2 bands. Summed over the polar modes, α is 8.70, and with a mean phonon of 54 meV the length √(ħ/2mω) is 3.3 Å. The polaron is bound by 585 meV, and its mass is 440. The bands' mixing, which is left out, would make the polaron heavier. By direction and band, the masses run from about 2.7 to 22 or more, so one mass stands for them only roughly. The polaron's binding and mass count as no value, since so strongly coupled a carrier may well trap itself and hop, which a large polaron's model doesn't describe. Many carriers would lie further from the edge than the band was followed, so the conductivity mass and the polaron's mass are rough.", "Holes, at the zone-boundary point k = (0.5, 0, 0.5): the conductivity mass is 18, and α uses ⟨√m⟩² = 16. Summed over the polar modes, α is 13.63, and with a mean phonon of 53 meV the length √(ħ/2mω) is 2.1 Å. The polaron is bound by 1200 meV, and its mass is 11000. With the band's anisotropy, the coupling adds to the polaron's mass, to first order, as α = 15.38 would in a round band. By direction and band, the masses run from about 5.3 to 45 or more, so one mass stands for them only roughly. The polaron's binding and mass count as no value, since so strongly coupled a carrier may well trap itself and hop, which a large polaron's model doesn't describe. Many carriers would lie further from the edge than the band was followed, so the conductivity mass and the polaron's mass are rough. At Γ the valence bands are within 0.02 eV of this edge, so these carriers' values are rough.", "Each band within 0.12 eV of an edge is calculated out to 0.4 Å⁻¹ from it, and interpolated smoothly between the calculated directions. The conductivity mass is from the carriers' mean squared speed in those bands, by Boltzmann's weights. Their kT is set to two fifths of the phonons' energy, so that a parabolic band's current would be carried at that energy.", "For the coupling and the range of masses, a band is taken as a parabola in each direction, which understates α and the polaron's mass where it flattens further out. Where it doesn't reach the phonons' energy, the parabola is fitted where it comes nearest to that, and is rough. In the coupling, a split-off band counts by its Boltzmann factor at 300 K, or is left out if it's over 0.04 eV away and flat in some direction. A polaron's mass is the conductivity mass times the factor that Feynman's whole solution gives for the ellipsoid that best fits its band."]}, "run_times": {"this_property": ["r²SCAN DFPT Γ-point phonons, permittivity and Born charges with their ground state (32 atoms, 54 k-points, further k-points of its own for the field's response): 95 s on 16 vCPUs (AMD EPYC).", "r²SCAN single point with band energies, 2 runs (32 atoms, 3×3×3 k-mesh): 19 s (bands at 189 k-points) and 20 s (bands at 77 k-points) on 16 vCPUs (AMD EPYC).", "Together these used 36 vCPU-minutes."]}}